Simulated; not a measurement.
{"property": "core-level binding energies and their shifts (XPS)", "surface": "bare β-Ga₂O₃(010)", "species": "SiH2I2 (diiodosilane), after a reaction on the surface. It is split into SiH2 (bonded to the surface's O) and 2 × I (bonded to the surface's Ga). Within the adsorbate 2 I–Si bonds opened. Within the slab 2 Ga–O bonds opened and 1 Ga–O bond formed.", "structure_from": "r²SCAN+rVV10 in our DFT code relaxed it, after a search with a learned potential. That search was for the whole adsorbate and met this product on the way, so other products may lie lower, and the barrier to it wasn't calculated. In that functional it lies at -5.10 eV from the clean slab and the free adsorbate.", "series": ["Core levels of the products of the adsorption of the disubstituted silanes, SiH2X2, on bare β-Ga₂O₃(010), changing the group X", "Core levels of the products of the adsorption of SiH2I2 on bare oxides, changing the oxide", "Core levels of the products of the adsorption of SiH2I2 on β-Ga₂O₃(010), changing how the surface is ended"], "slab": "The slab was cut from the bulk crystal, with 6 planes, of which the lowest 2 are held. Its back is bare and relaxed. Here its cell has 48 Ga, 72 O, Si, 2 H and 2 I in all, on 1.37 nm², which makes 0.73 of the added species per nm². The clean face is metastable, as a rearranged form of a slab of 120 atoms lies about 1.2 eV lower in r²SCAN+rVV10.", "definition": "A binding energy is the energy that takes one electron out of that atom's core shell, with the other electrons relaxed and the nuclei held, as in the main line of an X-ray photoelectron spectrum (XPS). It counts from the clean face's vacuum level, with the substrate's own lines held where they are on the clean face, as spectra are aligned in practice. A measured spectrum counts from the sample's Fermi level, and so lies several eV lower, so it's the distances between the lines here, the substrate's included, that compare with one. A shift is this line less the other, so that a positive one is a higher binding energy. Its initial-state part is the change in the depth of the shell's Kohn–Sham level without a hole, and its final-state part is the rest, which is negative where the hole is better screened. Satellites, multiplets and vibrations are left out.", "method": "Plane-wave PAW DFT in VASP 6.6.1, in r²SCAN, HSE06 and PBEsol, all on that one structure, with a cutoff of 450 eV, real-space projectors, Gaussian smearing of 0.05 eV, the Γ point, and the Coulomb kernel cut off across the vacuum. The PAW files are Ga_d, O, Si_GW, H and I. Each energy is the difference of two self-consistent total energies, with and without the hole (ΔSCF). The hole is spherical and has no spin, and the rest of the core is frozen. The runs have no spin. The electron leaves the slab. Our own classical correction turns the thin slab, with a hole in every cell, into a thick solid with one hole. It treats the hole as a charge in a layered dielectric (after Komsa and Pasquarello, Phys. Rev. Lett. 110, 095505, 2013), whose permittivity is the slab's own answer to a field in r²SCAN. With a hole the bands' fillings are held, with few or no empty bands, so VASP's warnings of too few bands and of their order are expected. The energy is minimised until a step gains under 3 meV, or for at most 16 steps (twice, if those still gain over 30), in PBEsol from the ground state's orbitals, and then in each other functional from the last one's. That aims at the state which grows out of the ground state, though where the hole pulls an empty level down, electrons can drift into it. Charges are Bader's, from critic2, and count the hole's own. They're only a rough guide to a shift, since a hole makes its atom's basin swell, and the border between two atoms of one element moves easily. So a species' gain of Bader electrons overstates what the hole draws from the slab, most of all where its atom is bonded to the surface. A bond here is a distance within about 0.4 Å of the sum of two covalent radii. For H that is 0.3 Å, so a line's fragment may be named without an H that bridges to the surface.", "scale": "The calculation gives only differences, so each functional is made to match one measured line of each element, which no shift depends on: Si 2p3/2 at 107.1 eV in SiH4 gas (our estimate from the 107.3 eV that Ozaki et al., 2016 give for Si 2p, which we take for the doublet's centre); I 3d5/2 at 627.56 eV in HI gas (as given by Beach, 1985); Ga 2p3/2 at 1116.4 eV from the Fermi level in gallium (as given by the X-Ray Data Booklet), with HSE06 made to match r²SCAN on GaMe3 gas instead; O 1s at 539.9 eV in H2O gas (as given by Ozaki et al., 2016). ", "known_errors": "Our lab check was on OH, water and small molecules on oxides, half of them on TiO₂. r²SCAN missed 14 measured shifts between two lines of one element in one sample by 0.30 eV on average, or 11% of their mean size (HSE06 by 0.31 eV and PBEsol by 0.29 eV), and by 1.1 at most, and had the right sign in 14 of the 14 of 0.2 eV or more. It missed 4 distances between lines of unlike elements by 0.34 eV on average, or 0.16% (HSE06 by 0.26 eV and PBEsol by 0.53 eV), and by 0.5 at most. That met our own marks. It had no case like this one, with such a species on this sort of substrate, so these values' errors may be larger. The scale of Ga is set in a metallic crystal, and carries over to other materials less well. On such scales r²SCAN's binding energies of gases were off from measurements by -0.1 to +0.1 eV for Sn, -1.2 to -0.3 eV for Ti, -1.1 to -0.3 eV for Cr, +0.3 to +0.4 eV for Fe and +0.2 to +0.9 eV for Co (at most 0.3%), and no other element was tested. A distance between such a line and another element's has that error too, and shifts between like compounds should be surer. On the molecules by which we chose the PAW files, r²SCAN's shifts differed on average from those of all-electron PySCF, whose whole core relaxes, by 0.18 eV for Si (7%; 6 molecules; 0.11 eV in the final-state part alone), 0.05 eV for I (1%; 3 molecules; 0.32 eV in the final-state part alone), 0.04 eV for Ga (2%; 4 molecules; 0.29 eV in the final-state part alone) and 0.03 eV for O (2%; 8 molecules; 0.05 eV in the final-state part alone). In tests on a few insulators and semiconductors, a line moved by 0.03 eV on average and 0.16 at most with the holes twice as far apart, at the same coverage (21 holes, in PBEsol); by 0.03 eV on average and 0.10 at most with a thicker slab (9 holes, in PBEsol); by 0.01 eV on average and 0.08 at most with a finer k-mesh (15 holes, in PBEsol); by 0.03 eV on average and 0.13 at most with a cutoff of 600 eV and exact projectors (9 holes, in r²SCAN). Between our thin slabs of one compound, the distance of the substrate's own lines from each other varies by up to about 0.4 eV (0.7 in SrTiO₃). No shift of a surface species from a free molecule was checked against measurements, and such a one also has the error of the face's vacuum level. The lines are for this coverage, and include the field of the species in the other cells. In three PBEsol tests outside metals, a quarter of the coverage moved a line by 0.14 to 0.37 eV, or 14 to 27% of the species' change to the vacuum level. A line also depends on its structure: bonds 0.02 Å shorter moved one molecule's Hf 4f by 0.22 eV.", "not_calculated": "The lines of 1 further sort of atom in or beside the species.", "substrate": {"about": "Its own lines are of a hole on one atom near the clean slab's middle, which is only 4 Å under its outermost atoms, moved by their initial-state shifts to the mean of that element's atoms there.", "binding_energy_eV": {"Ga 2p3/2": {"r²SCAN": 1123.11, "HSE06": 1123.21, "PBEsol": 1122.89}, "O 1s": {"r²SCAN": 536.34, "HSE06": 536.29, "PBEsol": 536.42}}, "standard_deviation_of_those_atoms'_levels_in_r²SCAN_eV": {"Ga": 0.11, "O": 0.21}, "electronic_permittivity_in_the_slab's_middle_in_r²SCAN": 3.9, "change_of_the_vacuum_level_from_the_clean_face's_in_r²SCAN_eV": -0.13}, "lines": [{"line": "Si 2p3/2", "atom": "Si1", "which_is": "Si in SiH2, bonded to 2 H, and to 2 O of the surface", "atoms_like_it_with_itself": 1, "bond_lengths_ang": {"H": [1.47, 1.55], "surface O": [1.6, 1.66]}, "height_over_the_clean_face's_outermost_heavy_atom_ang": 1.1, "binding_energy_eV": {"r²SCAN": 108.01, "HSE06": 108.11, "PBEsol": 107.8}, "shifts": [{"from": "free SiH2I2's Si bonded to 2 H and 2 I", "eV": {"r²SCAN": -0.02, "HSE06": 0.03, "PBEsol": -0.17}, "initial-state_part_in_r²SCAN_eV": 0.69, "final-state_part_in_r²SCAN_eV": -0.71}], "in_r²SCAN": {"bader_charge_without_and_with_the_hole_e": [2.92, 2.5], "species'_gain_of_bader_electrons_with_the_hole": 0.47, "correction_for_the_hole's_images_already_included_eV": 2.33}}, {"line": "I 3d5/2", "atom": "I2", "which_is": "I, bonded to 2 Ga of the surface", "atoms_like_it_with_itself": 1, "bond_lengths_ang": {"surface Ga": [2.61, 2.75]}, "height_over_the_clean_face's_outermost_heavy_atom_ang": 2.0, "binding_energy_eV": {"r²SCAN": 626.16, "HSE06": 626.19, "PBEsol": 626.16}, "shifts": [{"from": "free SiH2I2's I bonded to Si", "eV": {"r²SCAN": -0.48, "HSE06": -0.45, "PBEsol": -0.49}, "initial-state_part_in_r²SCAN_eV": 0.96, "final-state_part_in_r²SCAN_eV": -1.44}], "in_r²SCAN": {"bader_charge_without_and_with_the_hole_e": [-0.31, 0.22], "species'_gain_of_bader_electrons_with_the_hole": 0.42, "correction_for_the_hole's_images_already_included_eV": 2.37}}, {"line": "I 3d5/2", "atom": "I3", "which_is": "I, bonded to Ga of the surface", "atoms_like_it_with_itself": 1, "bond_lengths_ang": {"surface Ga": [2.54]}, "height_over_the_clean_face's_outermost_heavy_atom_ang": 2.6, "binding_energy_eV": {"r²SCAN": 625.07, "HSE06": 625.09, "PBEsol": 625.14}, "shifts": [{"from": "free SiH2I2's I bonded to Si", "eV": {"r²SCAN": -1.57, "HSE06": -1.55, "PBEsol": -1.51}, "initial-state_part_in_r²SCAN_eV": -0.33, "final-state_part_in_r²SCAN_eV": -1.24}], "in_r²SCAN": {"bader_charge_without_and_with_the_hole_e": [-0.43, 0.2], "species'_gain_of_bader_electrons_with_the_hole": 0.36, "correction_for_the_hole's_images_already_included_eV": 2.49}}, {"line": "Ga 2p3/2", "atom": "Ga4", "which_is": "surface Ga bonded to 3 O, and to I of the species", "atoms_like_it_with_itself": 1, "bond_lengths_ang": {"O": [1.77, 1.91, 1.98], "species I": [2.54]}, "height_over_the_clean_face's_outermost_heavy_atom_ang": 0.2, "binding_energy_eV": {"r²SCAN": 1122.86, "HSE06": 1122.93, "PBEsol": 1122.68}, "shifts": [{"from": "the substrate's own line", "eV": {"r²SCAN": -0.25, "HSE06": -0.29, "PBEsol": -0.21}, "initial-state_part_in_r²SCAN_eV": 0.07, "final-state_part_in_r²SCAN_eV": -0.32}], "in_r²SCAN": {"bader_charge_without_and_with_the_hole_e": [1.65, 1.9], "correction_for_the_hole's_images_already_included_eV": 2.33}}, {"line": "Ga 2p3/2", "atom": "Ga5", "which_is": "surface Ga bonded to 3 O, and to I of the species", "atoms_like_it_with_itself": 2, "bond_lengths_ang": {"O": [1.8, 1.81, 1.86], "species I": [2.75]}, "height_over_the_clean_face's_outermost_heavy_atom_ang": -0.1, "binding_energy_eV": {"r²SCAN": 1123.54, "HSE06": 1123.64, "PBEsol": 1123.34}, "shifts": [{"from": "the substrate's own line", "eV": {"r²SCAN": 0.43, "HSE06": 0.43, "PBEsol": 0.44}, "initial-state_part_in_r²SCAN_eV": 0.74, "final-state_part_in_r²SCAN_eV": -0.31}], "in_r²SCAN": {"bader_charge_without_and_with_the_hole_e": [1.74, 2.01], "range_of_the_like_atoms'_initial-state_shifts_from_this_one_eV": [0.0, 0.33], "correction_for_the_hole's_images_already_included_eV": 2.26}}, {"line": "O 1s", "atom": "O6", "which_is": "surface O bonded to 2 Ga, and to Si of the species", "atoms_like_it_with_itself": 1, "bond_lengths_ang": {"Ga": [1.9, 2.08], "species Si": [1.66]}, "height_over_the_clean_face's_outermost_heavy_atom_ang": 0.0, "binding_energy_eV": {"r²SCAN": 537.87, "HSE06": 537.85, "PBEsol": 537.84}, "shifts": [{"from": "the substrate's own line", "eV": {"r²SCAN": 1.53, "HSE06": 1.56, "PBEsol": 1.42}, "initial-state_part_in_r²SCAN_eV": 1.34, "final-state_part_in_r²SCAN_eV": 0.19}], "in_r²SCAN": {"bader_charge_without_and_with_the_hole_e": [-1.46, -0.88], "correction_for_the_hole's_images_already_included_eV": 2.26}}, {"line": "O 1s", "atom": "O7", "which_is": "surface O bonded to Ga, and to Si of the species", "atoms_like_it_with_itself": 1, "bond_lengths_ang": {"Ga": [1.85], "species Si": [1.6]}, "height_over_the_clean_face's_outermost_heavy_atom_ang": 0.5, "binding_energy_eV": {"r²SCAN": 537.31, "HSE06": 537.28, "PBEsol": 537.33}, "shifts": [{"from": "the substrate's own line", "eV": {"r²SCAN": 0.97, "HSE06": 0.99, "PBEsol": 0.91}, "initial-state_part_in_r²SCAN_eV": 0.61, "final-state_part_in_r²SCAN_eV": 0.36}], "in_r²SCAN": {"bader_charge_without_and_with_the_hole_e": [-1.48, -0.86], "correction_for_the_hole's_images_already_included_eV": 2.29}}, {"line": "Ga 2p3/2", "atom": "Ga8", "which_is": "surface Ga bonded to 5 O", "atoms_like_it_with_itself": 1, "bond_lengths_ang": {"O": [1.84, 1.9, 1.93, 2.02, 2.08]}, "height_over_the_clean_face's_outermost_heavy_atom_ang": -1.8, "binding_energy_eV": {"r²SCAN": 1123.83, "HSE06": 1123.97, "PBEsol": 1123.56}, "shifts": [{"from": "the substrate's own line", "eV": {"r²SCAN": 0.72, "HSE06": 0.75, "PBEsol": 0.67}, "initial-state_part_in_r²SCAN_eV": 0.76, "final-state_part_in_r²SCAN_eV": -0.04}], "in_r²SCAN": {"bader_charge_without_and_with_the_hole_e": [1.95, 2.31], "correction_for_the_hole's_images_already_included_eV": 2.15}}], "agreement_of_the_functionals": {"shifts_whose_sign_they_agree_on": 7, "shifts_whose_sign_they_disagree_on": 0, "other_shifts_within_0.1_eV_of_zero_in_one_or_more": 1, "their_mean_span": "0.09 eV, or 12% of the shifts' mean size"}, "clean_face's_top_atoms'_binding_energies_in_r²SCAN_eV": ["O bonded to 2 Ga, 0.0 Å deep: 535.48", "Ga bonded to 3 O, 0.4 Å deep: 1123.61", "O bonded to 3 Ga, 0.0 Å deep: 536.66", "Ga bonded to 4 O, 0.4 Å deep: 1123.31", "Ga bonded to 6 O, 1.5 Å deep: 1123.10", "O bonded to 4 Ga, 1.7 Å deep: 536.50", "Ga bonded to 4 O, 1.5 Å deep: 1122.93", "O bonded to 3 Ga, 1.7 Å deep: 536.18"], "structure": {"about": "In Å, with z along the outward normal. The atoms with lines are numbered, and the rest of the species and the slab's nearest atoms follow.", "cell_ang": [[11.595, 0.0, 0.0], [-2.913, 11.854, 0.0], [0.0, 0.0, 21.0]], "atoms": ["Si1 0.00 0.00 0.00", "I2 7.45 -1.69 0.88", "I3 2.81 -1.40 1.49", "Ga4 3.60 -1.27 -0.91", "Ga5 6.11 -2.81 -1.24", "O6 -1.24 0.15 -1.09", "O7 1.22 0.84 -0.62", "Ga8 -0.19 0.22 -2.89", "H 0.30 -1.52 -0.08", "H -0.44 0.28 1.37", "O 4.56 0.19 -1.20", "O 7.44 -4.03 -1.27", "O 4.34 -3.09 -1.08", "O -1.36 0.26 -4.30", "Ga 1.51 2.46 -1.46", "O 6.09 -1.69 -2.72", "Ga 0.13 -2.87 -1.35", "O 0.11 -1.65 -2.76", "Ga 8.60 -0.57 -1.18", "O 2.76 -1.66 -2.58", "O 0.05 2.13 -2.72", "O 1.32 0.38 -4.23", "Ga -0.08 0.23 -5.75", "Ga 3.14 -3.55 -2.60", "O 8.75 -1.62 -2.67", "O -1.45 -3.60 -1.16", "O 1.62 -3.90 -1.20", "O 2.79 2.24 -2.81", "Ga 5.89 -2.69 -4.28", "Ga 5.70 0.24 -2.62", "O 7.30 0.68 -1.28", "Ga 1.63 2.35 -4.37", "Ga -2.95 -0.68 -4.28", "Ga -2.62 -3.61 -2.59"]}, "run_times": ["the ground state of a slab in VASP, in PBEsol and then r²SCAN and then HSE06, with its answer to a field (125 atoms): 4,588 s on 16 vCPUs (AMD EPYC).", "a core hole of a slab in VASP, in PBEsol and then r²SCAN and then HSE06, 8 runs (125 atoms): 1,579 to 2,291 s each on 16 vCPUs (AMD EPYC, Intel Xeon)."]}